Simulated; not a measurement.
{"property": "core-level binding energies and their shifts (XPS)", "surface": "bare Ir(111)", "species": "SiMe3(NHSiMe3) (hexamethyldisilazane), after a reaction on the surface. It is split into C4H13NSi2 (bonded to the surface's Ir) and 2 × CH3 (bonded to the surface's Ir). Within the adsorbate 2 Si–C bonds opened.", "series": ["Core levels of the products of the adsorption of trimethylsilyl compounds, Me3SiX, on bare Ir(111), changing the group X", "Core levels of the products of the adsorption of SiMe3(NHSiMe3) on the close-packed faces of bare metals, changing the metal"], "slab": "The slab was cut from the bulk crystal, with 4 atomic layers. The lowest 2 are held at the bulk's places. Here its cell has 64 Ir, 2 Si, 6 C, 19 H and N in all, on 1.02 nm², which makes 0.98 of the added species per nm².", "definition": "A binding energy is the energy that takes one electron out of that atom's core shell, with the other electrons relaxed and the nuclei held, as in the main line of an X-ray photoelectron spectrum (XPS). It counts from the Fermi level. For a shift from a gas, the clean face's work function is added. A shift is this line less the other, so that a positive one is a higher binding energy. Its initial-state part is the change in the depth of the shell's Kohn–Sham level without a hole, and its final-state part is the rest, which is negative where the hole is better screened. Satellites, multiplets and vibrations are left out.", "method": "Plane-wave PAW DFT in VASP 6.6.1, in r²SCAN, RPBE and PBEsol, all on that one structure, with a cutoff of 450 eV, real-space projectors, Gaussian smearing of 0.15 eV, a shifted 3×3 mesh, and the Coulomb kernel cut off across the vacuum. The PAW files are Ir, Si_GW, C, H and N_GW. Each energy is the difference of two self-consistent total energies, with and without the hole (ΔSCF). The hole is spherical and has no spin, and the rest of the core is frozen. The runs have no spin. The electron goes to the Fermi level. Our own classical correction, for a charge and its mirror image with the calculated dipole, takes out the repulsion of the hole's periodic images. Charges are Bader's, from critic2, and count the hole's own. They're only a rough guide to a shift, since a hole makes its atom's basin swell, and the border between two atoms of one element moves easily. So a species' gain of Bader electrons overstates what the hole draws from the slab, most of all where its atom is bonded to the surface. A bond here is a distance within about 0.4 Å of the sum of two covalent radii. For H that is 0.3 Å, so a line's fragment may be named without an H that bridges to the surface.", "scale": "The calculation gives only differences, so each functional is made to match one measured line of each element, which no shift depends on: Si 2p3/2 at 107.1 eV in SiH4 gas (our estimate from the 107.3 eV that Ozaki et al., 2016 give for Si 2p, which we take for the doublet's centre); N 1s at 405.52 eV in NH3 gas (as given by Jana and Herbert, 2023); C 1s at 290.84 eV in CH4 gas (as given by Wang and Chong, 2025); Ir 4f7/2 at 60.8 eV from the Fermi level in iridium (as given by the X-Ray Data Booklet).", "known_errors": "Our lab check was on faces of metals, clean and with atoms or small molecules. r²SCAN missed 19 measured shifts of the substrate's own top atoms by 0.07 eV on average, or 20% of their mean size (RPBE by 0.06 eV and PBEsol by 0.06 eV), and by 0.1 at most, and had the right sign in 15 of the 15 of 0.2 eV or more. It missed 34 binding energies by 0.20 eV on average, or 0.05% (RPBE by 0.26 eV and PBEsol by 0.27 eV), and by 0.7 at most. In a change of those from one species or surface to another it missed by 0.29 eV, or 23% of the changes' mean size. That met our own marks. It had no case like this one, with such a species on this sort of substrate, so these values' errors may be larger. On the molecules by which we chose the PAW files, r²SCAN's shifts differed on average from those of all-electron PySCF, whose whole core relaxes, by 0.18 eV for Si (7%; 6 molecules; 0.11 eV in the final-state part alone), 0.04 eV for N (1%; 8 molecules; 0.02 eV in the final-state part alone) and 0.05 eV for C (1%; 10 molecules; 0.03 eV in the final-state part alone). No all-electron calculation has tested the frozen core of Ir. In tests on Al, Cu or Ru, a line moved by 0.02 eV on average and 0.07 at most with the holes twice as far apart, at the same coverage (6 holes, in PBEsol); by 0.01 eV on average and 0.02 at most with a finer k-mesh (6 holes, in PBEsol); by 0.04 eV on average and 0.14 at most with a cutoff of 600 eV and exact projectors (6 holes, in r²SCAN). At the top of a tall species the holes' distance moved one by 0.11 eV. No thicker slab of a metal was tested. No shift of a surface species from a free molecule was checked against measurements, and such a one also has the error of the face's vacuum level. The lines are for this coverage, and include the field of the species in the other cells. In three PBEsol tests outside metals, a quarter of the coverage moved a line by 0.14 to 0.37 eV, or 14 to 27% of the species' change to the vacuum level. A line also depends on its structure: bonds 0.02 Å shorter moved one molecule's Hf 4f by 0.22 eV.", "substrate": {"about": "Its own lines are of a hole in a supercell of 64 atoms of the bulk crystal, at the slab's calculated lattice. The scales' crystals have lattices of their own, so even a pure metal's line can differ a little from the one that sets its scale.", "binding_energy_eV": {"Ir 4f7/2": {"r²SCAN": 60.81, "RPBE": 60.81, "PBEsol": 60.81}}, "clean_face's_work_function_eV": {"r²SCAN": 5.56, "RPBE": 5.35, "PBEsol": 5.64}, "work_function_with_the_species_in_r²SCAN_eV": 3.91}, "lines": [{"line": "Si 2p3/2", "atom": "Si1", "which_is": "Si in C4H13NSi2, bonded to N and 2 C, and to Ir of the surface", "atoms_like_it_with_itself": 2, "bond_lengths_ang": {"N": [1.79], "C": [1.88, 1.89], "surface Ir": [2.36]}, "height_over_the_clean_face's_outermost_heavy_atom_ang": 2.4, "binding_energy_eV": {"r²SCAN": 100.28, "RPBE": 100.3, "PBEsol": 100.31}, "shifts": [{"from": "free SiMe3(NHSiMe3)'s Si bonded to N and 3 C", "eV": {"r²SCAN": -0.05, "RPBE": -0.15, "PBEsol": 0.07}, "initial-state_part_in_r²SCAN_eV": 2.37, "final-state_part_in_r²SCAN_eV": -2.42}], "in_r²SCAN": {"bader_charge_without_and_with_the_hole_e": [2.62, 1.68], "species'_gain_of_bader_electrons_with_the_hole": 1.24, "correction_for_the_hole's_images_already_included_eV": -0.03}}, {"line": "N 1s", "atom": "N2", "which_is": "N in C4H13NSi2, bonded to H and 2 Si, and to Ir of the surface", "atoms_like_it_with_itself": 1, "bond_lengths_ang": {"H": [1.02], "Si": [1.79, 1.79], "surface Ir": [2.16]}, "height_over_the_clean_face's_outermost_heavy_atom_ang": 2.2, "binding_energy_eV": {"r²SCAN": 398.01, "RPBE": 398.04, "PBEsol": 398.15}, "shifts": [{"from": "free SiMe3(NHSiMe3)'s N bonded to H and 2 Si", "eV": {"r²SCAN": 0.46, "RPBE": 0.37, "PBEsol": 0.6}, "initial-state_part_in_r²SCAN_eV": 3.19, "final-state_part_in_r²SCAN_eV": -2.73}], "in_r²SCAN": {"bader_charge_without_and_with_the_hole_e": [-1.79, -1.57], "species'_gain_of_bader_electrons_with_the_hole": 0.82, "correction_for_the_hole's_images_already_included_eV": -0.01}}, {"line": "C 1s", "atom": "C3", "which_is": "C in CH3, bonded to 3 H, and to 2 Ir of the surface", "atoms_like_it_with_itself": 2, "bond_lengths_ang": {"H": [1.09, 1.09, 1.26], "surface Ir": [2.14, 2.19]}, "height_over_the_clean_face's_outermost_heavy_atom_ang": 1.9, "binding_energy_eV": {"r²SCAN": 284.45, "RPBE": 284.5, "PBEsol": 284.55}, "shifts": [{"from": "free SiMe3(NHSiMe3)'s C bonded to 3 H and Si", "eV": {"r²SCAN": 0.43, "RPBE": 0.3, "PBEsol": 0.56}, "initial-state_part_in_r²SCAN_eV": 3.75, "final-state_part_in_r²SCAN_eV": -3.32}], "in_r²SCAN": {"bader_charge_without_and_with_the_hole_e": [-0.27, -1.03], "species'_gain_of_bader_electrons_with_the_hole": 0.87, "correction_for_the_hole's_images_already_included_eV": -0.01}}, {"line": "C 1s", "atom": "C4", "which_is": "C in C4H13NSi2, bonded to 3 H and Si", "atoms_like_it_with_itself": 4, "bond_lengths_ang": {"H": [1.09, 1.09, 1.09], "Si": [1.9]}, "height_over_the_clean_face's_outermost_heavy_atom_ang": 4.1, "doubt": "The hole draws much of an electron from the slab, although it lies over 4 Å above the surface. That state may be weak in a spectrum, whose main line would then lie higher.", "binding_energy_eV": {"r²SCAN": 284.03, "RPBE": 284.08, "PBEsol": 284.08}, "shifts": [{"from": "free SiMe3(NHSiMe3)'s C bonded to 3 H and Si", "eV": {"r²SCAN": 0.0, "RPBE": -0.13, "PBEsol": 0.08}, "initial-state_part_in_r²SCAN_eV": 1.82, "final-state_part_in_r²SCAN_eV": -1.82}], "in_r²SCAN": {"bader_charge_without_and_with_the_hole_e": [-0.62, -1.35], "species'_gain_of_bader_electrons_with_the_hole": 0.81, "range_of_the_like_atoms'_initial-state_shifts_from_this_one_eV": [-0.08, 0.07], "correction_for_the_hole's_images_already_included_eV": -0.14}}, {"line": "Ir 4f7/2", "atom": "Ir5", "which_is": "surface Ir bonded to 9 Ir, and to C and Si of the species", "atoms_like_it_with_itself": 2, "bond_lengths_ang": {"Ir": "2.71 to 3.02", "species C": [2.14], "species Si": [2.37]}, "height_over_the_clean_face's_outermost_heavy_atom_ang": 0.4, "binding_energy_eV": {"r²SCAN": 60.69, "RPBE": 60.66, "PBEsol": 60.64}, "shifts": [{"from": "the substrate's own line", "eV": {"r²SCAN": -0.12, "RPBE": -0.14, "PBEsol": -0.16}, "initial-state_part_in_r²SCAN_eV": -0.36, "final-state_part_in_r²SCAN_eV": 0.24}], "in_r²SCAN": {"bader_charge_without_and_with_the_hole_e": [-0.43, -0.54], "correction_for_the_hole's_images_already_included_eV": 0.0}}, {"line": "Ir 4f7/2", "atom": "Ir6", "which_is": "surface Ir bonded to H and 9 Ir, and to C of the species", "atoms_like_it_with_itself": 2, "bond_lengths_ang": {"H": [1.72], "Ir": "2.68 to 2.77", "species C": [2.18]}, "height_over_the_clean_face's_outermost_heavy_atom_ang": 0.0, "binding_energy_eV": {"r²SCAN": 60.86, "RPBE": 60.84, "PBEsol": 60.83}, "shifts": [{"from": "the substrate's own line", "eV": {"r²SCAN": 0.05, "RPBE": 0.03, "PBEsol": 0.02}, "initial-state_part_in_r²SCAN_eV": -0.1, "final-state_part_in_r²SCAN_eV": 0.15}], "in_r²SCAN": {"bader_charge_without_and_with_the_hole_e": [0.03, -0.13], "correction_for_the_hole's_images_already_included_eV": 0.0}}, {"line": "Ir 4f7/2", "atom": "Ir7", "which_is": "surface Ir bonded to 9 Ir, and to N of the species", "atoms_like_it_with_itself": 1, "bond_lengths_ang": {"Ir": "2.70 to 2.78", "species N": [2.16]}, "height_over_the_clean_face's_outermost_heavy_atom_ang": 0.1, "binding_energy_eV": {"r²SCAN": 60.78, "RPBE": 60.77, "PBEsol": 60.77}, "shifts": [{"from": "the substrate's own line", "eV": {"r²SCAN": -0.03, "RPBE": -0.04, "PBEsol": -0.04}, "initial-state_part_in_r²SCAN_eV": -0.14, "final-state_part_in_r²SCAN_eV": 0.11}], "in_r²SCAN": {"bader_charge_without_and_with_the_hole_e": [0.08, -0.07], "correction_for_the_hole's_images_already_included_eV": 0.0}}], "agreement_of_the_functionals": {"shifts_whose_sign_they_agree_on": 3, "shifts_whose_sign_they_disagree_on": 0, "other_shifts_within_0.1_eV_of_zero_in_one_or_more": 4, "their_mean_span": "0.14 eV, or 87% of the shifts' mean size"}, "clean_face's_top_atoms'_binding_energies_in_r²SCAN_eV": ["Ir bonded to 9 Ir, 0.0 Å deep: 60.34", "Ir bonded to 12 Ir, 2.2 Å deep: 60.96"], "structure": {"about": "In Å, with z along the outward normal. The atoms with lines are numbered, and the rest of the species and the slab's nearest atoms follow.", "cell_ang": [[10.844, 0.0, 0.0], [-5.422, 9.391, 0.0], [0.0, 0.0, 22.0]], "atoms": ["Si1 0.00 0.00 0.00", "N2 -0.71 -1.63 -0.22", "C3 -5.03 -1.54 -0.54", "C4 -3.04 -1.35 1.61", "Ir5 -3.48 -1.59 -2.03", "Ir6 1.99 3.15 -2.44", "Ir7 -0.73 -1.56 -2.38", "C 1.37 -0.39 1.23", "H 2.20 -0.93 0.75", "H 1.78 0.49 1.72", "H 0.96 -1.04 2.01", "C 1.55 2.07 -0.59", "H 2.39 1.58 -0.09", "H 0.83 2.43 0.14", "H 2.09 3.20 -0.72", "C -1.26 1.10 0.86", "H -1.36 0.85 1.91", "H -2.24 1.04 0.38", "H -0.97 2.15 0.79", "C -2.27 -3.92 0.63", "Si -2.41 -2.14 0.01", "H -1.67 -4.60 0.02", "H -3.27 -4.36 0.73", "H -1.82 -3.88 1.63", "H -2.21 -1.36 2.32", "H -3.41 -0.33 1.55", "H -3.83 -1.98 2.03", "H -5.03 -2.43 0.10", "H -6.28 -1.50 -0.69", "H -4.95 -0.63 0.05", "H -0.04 -2.36 0.03", "Ir -6.17 -1.56 -2.40", "Ir 0.66 0.83 -2.10", "Ir 3.34 5.47 -2.47", "Ir 3.33 3.92 -4.63", "Ir 0.64 3.92 -4.63", "Ir 0.60 5.46 -2.49", "Ir -2.09 -0.78 -4.57", "Ir 0.62 -0.76 -4.57", "Ir -0.74 -3.10 -4.62", "Ir 1.98 1.56 -4.64", "Ir 3.38 0.79 -2.50", "Ir 2.01 -1.57 -2.46", "Ir 4.72 3.15 -2.48", "Ir 0.64 -3.92 -2.47", "Ir -2.12 0.83 -2.44", "Ir -0.78 3.17 -2.47", "Ir -4.79 0.84 -2.48", "Ir -3.44 -3.10 -4.62", "Ir -4.78 -0.77 -4.63", "Ir -2.11 5.48 -2.47"]}, "run_times": ["the ground state of a slab in VASP, in PBEsol and then RPBE and then r²SCAN (92 atoms): 2,584 s on 16 vCPUs (AMD EPYC).", "a core hole of a slab in VASP, in PBEsol and then RPBE and then r²SCAN, 7 runs (92 atoms): 2,035 to 4,264 s each on 16 vCPUs (AMD EPYC, Intel Xeon)."]}